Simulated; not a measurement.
{"material": "amorphous Hf₀.₆La₀.₄O₁.₃₁N₀.₃₃ on GaN", "family": "amorphous insulators on GaN and silicon carbide", "design": {"channel": "GaN", "host": "Hf", "guest": "La", "share": 0.4, "nitrogen": 0.2}, "what": "one cell of amorphous Hf₀.₆La₀.₄O₁.₃₁N₀.₃₃", "formula": "Hf23La15N13O49", "method": "Quenched from the melt with the learned potential PET-MAD, which also gave the vibrations, and relaxed with its cell in r²SCAN (our DFT code). The gap with vibrations is from one snapshot, so its difference from the gap at rest is noisy. A gap is at Γ. It passes over one filled level for every 20 anions, and up to as many empty ones that are spread over fewer than ten atoms. The optical permittivity is from r²SCAN in VASP.", "check_against_measurements": {"summary": "Barriers for holes were compared with 18 photoemission values from three groups, mostly of simple oxides on GaN. A change of insulator within one group's values was 0.63 eV off, against 1.03 eV for predicting no change, but among the metal oxides alone it was hardly better than predicting no change. Barriers for electrons failed the same check (1.6 eV off, no better than no change), and oxynitrides, the interface's own dipole and the other properties are unchecked.", "properties": {"barrier for holes": {"bar": "missed, with an error in a change of 0.63 eV, where 0.5 was allowed and predicting no change gives 1.03", "least_change_taken_as_resolved": "0.65 eV"}}, "failed": {"barrier for electrons": "an error in a change of 1.63 eV, against a bar of 0.50 and 1.60 for predicting no change"}}, "known_limit": "Against 12 measured cases on GaN and SiC, ten of this method's conduction edges were within about 0.8 eV, as often high as low. MgO's was about 3 eV too low, and that of an oxide of Al and Ti 1.5 eV too high. So a change in the barrier for electrons between insulators was no better than predicting none.", "caveats": ["By our own rule, a cell is partly crystallised if its cations' strongest Bragg peak is over half a perfect crystal's. Glassy ones have 0.15 to 0.4 of it, and some lie between.", "The hybrid's gaps of these glasses can miss those of real films by about 2 eV either way. Silica's is 9.9 eV against a measured 8.9 (Afanas'ev and Stesmans, 2000), and MgO's barriers on GaN are 2.3 eV for holes and 0.1 for electrons, against a measured 1.2 and 2.8 (Supardan and colleagues, 2019)."], "quench_ps": 14.1, "partly_crystallised": false, "density_g_cm3": 7.919, "optical_permittivity_zz": 4.667, "gap_ev": {"r2scan": 3.347, "hse06": 4.18, "dielectric_dependent_pbe0": 4.639, "dielectric_dependent_pbe0_with_vibrations": 4.499}, "cations": {"Hf": {"anions_around": 5.826, "median_bond_angstrom": 2.11}, "La": {"anions_around": 6.733, "median_bond_angstrom": 2.496}}, "largest_force_left_ev_angstrom": 0.043, "structure_from_learned_potential": {"lattice_angstrom": [[11.409, 0.0, 0.0], [0.0, 11.409, 0.0], [0.0, 0.0, 11.409]], "sites_fractional": [["Hf", 0.8693, 0.2722, 0.8674], ["O", 0.5253, 0.7425, 0.1887], ["N", 0.767, 0.5831, 0.8654], ["La", 0.7796, 0.834, 0.4677], ["Hf", 0.8222, 0.3319, 0.1398], ["Hf", 0.8855, 0.5797, 0.0113], ["La", 0.3239, 0.152, 0.4088], ["Hf", 0.9077, 0.4259, 0.6104], ["O", 0.828, 0.5006, 0.4708], ["N", 0.0268, 0.3249, 0.5268], ["O", 0.5654, 0.1623, 0.673], ["Hf", 0.7671, 0.8839, 0.998], ["N", 0.5934, 0.9209, 0.0129], ["O", 0.5774, 0.5065, 0.0372], ["N", 0.751, 0.3698, 0.7142], ["La", 0.555, 0.7323, 0.7542], ["Hf", 0.1678, 0.6375, 0.1929], ["N", 0.9337, 0.7549, 0.3637], ["Hf", 0.8881, 0.5626, 0.3108], ["La", 0.9677, 0.1707, 0.3888], ["O", 0.7395, 0.0266, 0.5821], ["O", 0.3278, 0.6385, 0.2789], ["O", 0.4338, 0.2924, 0.3097], ["O", 0.2914, 0.9087, 0.0212], ["La", 0.6248, 0.5558, 0.505], ["Hf", 0.0342, 0.6931, 0.5107], ["O", 0.3836, 0.3948, 0.1104], ["O", 0.192, 0.4593, 0.225], ["La", 0.1228, 0.3079, 0.0943], ["Hf", 0.6565, 0.4451, 0.8527], ["Hf", 0.9422, 0.8052, 0.1897], ["O", 0.8062, 0.8266, 0.8294], ["La", 0.1104, 0.2179, 0.6903], ["O", 0.919, 0.189, 0.166], ["Hf", 0.1114, 0.5136, 0.7986], ["Hf", 0.448, 0.8317, 0.0569], ["O", 0.1276, 0.8191, 0.2024], ["Hf", 0.5519, 0.005, 0.5686], ["O", 0.3858, 0.9687, 0.5198], ["N", 0.7227, 0.311, 0.9732], ["Hf", 0.6322, 0.6073, 0.182], ["N", 0.8219, 0.9499, 0.1697], ["O", 0.1781, 0.433, 0.9402], ["O", 0.5154, 0.5161, 0.7688], ["O", 0.5908, 0.8903, 0.4308], ["La", 0.9082, 0.9841, 0.7331], ["Hf", 0.1292, 0.4044, 0.4004], ["O", 0.784, 0.7203, 0.0835], ["O", 0.7844, 0.507, 0.1628], ["N", 0.2928, 0.4537, 0.458], ["O", 0.1255, 0.0848, 0.1138], ["O", 0.2422, 0.4311, 0.7029], ["La", 0.3687, 0.5281, 0.9428], ["O", 0.0355, 0.0708, 0.5557], ["O", 0.5244, 0.1455, 0.0726], ["La", 0.4233, 0.3288, 0.6786], ["Hf", 0.7234, 0.2163, 0.6121], ["O", 0.0133, 0.1843, 0.9272], ["O", 0.9832, 0.884, 0.0142], ["O", 0.5746, 0.3556, 0.5327], ["O", 0.1152, 0.9549, 0.768], ["N", 0.9926, 0.5783, 0.6508], ["O", 0.9932, 0.3749, 0.7738], ["O", 0.4053, 0.9465, 0.2181], ["O", 0.9351, 0.4012, 0.0116], ["O", 0.4455, 0.7205, 0.9247], ["Hf", 0.5979, 0.2871, 0.3735], ["O", 0.9413, 0.8115, 0.6151], ["Hf", 0.2244, 0.9633, 0.1848], ["Hf", 0.9494, 0.06, 0.0472], ["O", 0.2908, 0.1839, 0.61], ["Hf", 0.2938, 0.5963, 0.5937], ["N", 0.9888, 0.6289, 0.1547], ["Hf", 0.3681, 0.4625, 0.2884], ["O", 0.0562, 0.5647, 0.3869], ["O", 0.0014, 0.6425, 0.8849], ["O", 0.4973, 0.3154, 0.8905], ["La", 0.1901, 0.9399, 0.5789], ["O", 0.9421, 0.3878, 0.2749], ["O", 0.5457, 0.9315, 0.7261], ["La", 0.6098, 0.0228, 0.2137], ["O", 0.8734, 0.1824, 0.7081], ["O", 0.5517, 0.1263, 0.4156], ["O", 0.7275, 0.6933, 0.6253], ["N", 0.8058, 0.0581, 0.9275], ["La", 0.156, 0.8071, 0.9058], ["O", 0.2039, 0.9976, 0.3563], ["N", 0.2044, 0.7349, 0.5202], ["Hf", 0.5386, 0.3186, 0.0669], ["O", 0.1522, 0.2468, 0.3209], ["O", 0.2385, 0.6586, 0.042], ["Hf", 0.8613, 0.6795, 0.7465], ["O", 0.6649, 0.2791, 0.2085], ["O", 0.7195, 0.6536, 0.3334], ["N", 0.453, 0.6657, 0.5668], ["La", 0.4068, 0.7951, 0.3927], ["O", 0.2335, 0.6459, 0.7705], ["O", 0.768, 0.2442, 0.4455], ["La", 0.5918, 0.0929, 0.8846], ["O", 0.55, 0.4944, 0.3007]]}, "structure_after_r2scan": {"lattice_angstrom": [[11.402, 0.068, 0.016], [0.068, 11.921, 0.048], [0.016, 0.048, 11.038]], "sites_fractional": [["Hf", 0.871, 0.2872, 0.8643], ["O", 0.523, 0.7405, 0.1872], ["N", 0.7717, 0.5785, 0.8553], ["La", 0.7804, 0.8305, 0.4578], ["Hf", 0.8191, 0.3354, 0.1424], ["Hf", 0.8837, 0.5767, 0.0107], ["La", 0.3245, 0.1452, 0.4026], ["Hf", 0.9114, 0.4261, 0.6095], ["O", 0.8237, 0.488, 0.4653], ["N", 0.0276, 0.3212, 0.5274], ["O", 0.5691, 0.1596, 0.671], ["Hf", 0.7621, 0.8786, 0.0005], ["N", 0.5875, 0.9183, 0.0125], ["O", 0.5823, 0.5089, 0.0275], ["N", 0.7622, 0.3653, 0.7137], ["La", 0.566, 0.7398, 0.7538], ["Hf", 0.1698, 0.6356, 0.196], ["N", 0.9364, 0.7428, 0.3635], ["Hf", 0.8899, 0.5606, 0.3104], ["La", 0.9746, 0.1731, 0.3825], ["O", 0.7429, 0.0264, 0.5793], ["O", 0.3262, 0.6384, 0.2856], ["O", 0.4292, 0.3048, 0.3327], ["O", 0.2853, 0.9044, 0.0161], ["La", 0.625, 0.5515, 0.5099], ["Hf", 0.0403, 0.6893, 0.5099], ["O", 0.393, 0.4045, 0.1142], ["O", 0.1964, 0.4632, 0.2287], ["La", 0.1156, 0.3208, 0.1008], ["Hf", 0.6574, 0.4508, 0.8478], ["Hf", 0.9406, 0.7969, 0.1859], ["O", 0.8012, 0.8191, 0.8274], ["La", 0.1035, 0.2055, 0.6931], ["O", 0.8891, 0.1815, 0.1709], ["Hf", 0.1131, 0.5159, 0.7997], ["Hf", 0.4437, 0.8296, 0.0542], ["O", 0.1267, 0.8129, 0.2012], ["Hf", 0.555, 0.0073, 0.5673], ["O", 0.3846, 0.9748, 0.526], ["N", 0.722, 0.3118, 0.9717], ["Hf", 0.6328, 0.6097, 0.1789], ["N", 0.8102, 0.9298, 0.1852], ["O", 0.1738, 0.4448, 0.9525], ["O", 0.5275, 0.5191, 0.7486], ["O", 0.591, 0.8972, 0.4239], ["La", 0.9007, 0.9787, 0.7322], ["Hf", 0.1373, 0.405, 0.4075], ["O", 0.7823, 0.7142, 0.0782], ["O", 0.7853, 0.5073, 0.1629], ["N", 0.2952, 0.4628, 0.4713], ["O", 0.1105, 0.078, 0.1255], ["O", 0.2632, 0.4506, 0.7222], ["La", 0.3707, 0.531, 0.9356], ["O", 0.0344, 0.0717, 0.5553], ["O", 0.5297, 0.1544, 0.0805], ["La", 0.4209, 0.3319, 0.67], ["Hf", 0.7287, 0.2137, 0.614], ["O", 0.0024, 0.1841, 0.9331], ["O", 0.9774, 0.8888, 0.0165], ["O", 0.5864, 0.3523, 0.535], ["O", 0.11, 0.952, 0.7682], ["N", 0.9942, 0.5743, 0.6479], ["O", 0.005, 0.3748, 0.7727], ["O", 0.3968, 0.9404, 0.2181], ["O", 0.9315, 0.4031, 0.008], ["O", 0.4487, 0.7196, 0.9215], ["Hf", 0.5965, 0.2799, 0.3761], ["O", 0.9495, 0.8063, 0.6149], ["Hf", 0.2141, 0.9562, 0.1828], ["Hf", 0.9397, 0.0611, 0.0506], ["O", 0.2863, 0.1961, 0.6045], ["Hf", 0.3019, 0.6043, 0.5975], ["N", 0.9903, 0.6276, 0.1513], ["Hf", 0.3734, 0.4696, 0.2928], ["O", 0.0566, 0.5569, 0.391], ["O", 0.001, 0.6422, 0.8837], ["O", 0.4935, 0.3274, 0.8826], ["La", 0.1844, 0.9331, 0.5734], ["O", 0.9535, 0.3853, 0.2623], ["O", 0.5517, 0.9316, 0.7268], ["La", 0.6047, 0.0094, 0.2221], ["O", 0.8721, 0.1759, 0.7181], ["O", 0.5485, 0.1237, 0.4075], ["O", 0.7332, 0.693, 0.6162], ["N", 0.7971, 0.0406, 0.9319], ["La", 0.1491, 0.8019, 0.9059], ["O", 0.1962, 0.9975, 0.358], ["N", 0.2087, 0.735, 0.5154], ["Hf", 0.5405, 0.3205, 0.0609], ["O", 0.16, 0.2545, 0.3198], ["O", 0.243, 0.6595, 0.0421], ["Hf", 0.8663, 0.6801, 0.7423], ["O", 0.6576, 0.313, 0.2111], ["O", 0.7238, 0.6523, 0.3325], ["N", 0.4574, 0.6766, 0.5659], ["La", 0.4074, 0.7946, 0.392], ["O", 0.2273, 0.6519, 0.7719], ["O", 0.7701, 0.233, 0.4407], ["La", 0.5946, 0.0883, 0.888], ["O", 0.546, 0.5124, 0.3038]]}, "run_times": ["r²SCAN and HSE06 on the channel's crystal in our DFT code (4 atoms): 11 s on 16 vCPUs (Intel Xeon).", "melt, quench and vibrations of the glass with PET-MAD, 6 runs (100 atoms): 1,857 to 4,046 s each on 4 vCPUs (AMD EPYC).", "r²SCAN relaxation of the glass in our DFT code, 6 runs (100 atoms): 203 to 809 s each on 16 vCPUs (Intel Xeon).", "levels of the glass in our DFT code, once with HSE06 and twice with dielectric-dependent PBE0, 6 runs (100 atoms): 715 to 841 s each on 16 vCPUs (Intel Xeon).", "melt and quench of the insulator on the channel with PET-MAD, 10 runs (282 atoms): 498 to 2,034 s each on 16 vCPUs (AMD EPYC, Intel Xeon).", "r²SCAN relaxation of the stack in our DFT code, 10 runs (372 atoms): 534 to 1,043 s each on 16 vCPUs (AMD EPYC, Intel Xeon)."]}